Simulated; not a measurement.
{"material": "amorphous Sr₀.₇P₀.₃O₀.₈₈N₀.₃₈ on GaN", "family": "amorphous insulators on GaN and silicon carbide", "design": {"channel": "GaN", "host": "Sr", "guest": "P", "share": 0.3, "nitrogen": 0.3}, "what": "one periodic stack of amorphous Sr₀.₇P₀.₃O₀.₈₈N₀.₃₈ and GaN(0001), with two interfaces", "formula": "Ga120Sr35H18N141O50P15", "method": "Quenched from the melt with the learned potential PET-MAD, and partly relaxed in r²SCAN with the channel's inner planes held. The barriers use this stack's line-up, HSE06 edges for the channel, and dielectric-dependent PBE0 edges for the vibrating glass. The channel is two mirrored halves, whose backs are capped with hydrogen and face each other across a gap.", "check_against_measurements": {"summary": "Barriers for holes were compared with 18 photoemission values from three groups, mostly of simple oxides on GaN. A change of insulator within one group's values was 0.63 eV off, against 1.03 eV for predicting no change, but among the metal oxides alone it was hardly better than predicting no change. Barriers for electrons failed the same check (1.6 eV off, no better than no change), and oxynitrides, the interface's own dipole and the other properties are unchecked.", "properties": {"barrier for holes": {"bar": "missed, with an error in a change of 0.63 eV, where 0.5 was allowed and predicting no change gives 1.03", "least_change_taken_as_resolved": "0.65 eV"}}, "failed": {"barrier for electrons": "an error in a change of 1.63 eV, against a bar of 0.50 and 1.60 for predicting no change"}}, "known_limit": "Against 12 measured cases on GaN and SiC, ten of this method's conduction edges were within about 0.8 eV, as often high as low. MgO's was about 3 eV too low, and that of an oxide of Al and Ti 1.5 eV too high. So a change in the barrier for electrons between insulators was no better than predicting none.", "caveats": ["By our own rule, a cell is partly crystallised if its cations' strongest Bragg peak is over half a perfect crystal's. Glassy ones have 0.15 to 0.4 of it, and some lie between.", "The hybrid's gaps of these glasses can miss those of real films by about 2 eV either way. Silica's is 9.9 eV against a measured 8.9 (Afanas'ev and Stesmans, 2000), and MgO's barriers on GaN are 2.3 eV for holes and 0.1 for electrons, against a measured 1.2 and 2.8 (Supardan and colleagues, 2019)."], "quench_ps": 13.8, "partly_crystallised": false, "strongest_bragg_peak_of_the_cations": 0.174, "barriers_ev": {"electrons": null, "holes": null}, "r2scan_gap_at_one_k_point_ev": 0.041, "largest_force_left_ev_angstrom": 0.3, "structure_from_learned_potential": {"lattice_angstrom": [[9.567, 5.524, 0.0], [-9.567, 5.524, 0.0], [0.0, 0.0, 49.517]], "sites_fractional": [["Ga", 0.0116, 0.4877, 0.5661], ["Ga", 0.1738, 0.8423, 0.5665], ["Ga", 0.9941, 0.9981, 0.5681], ["Ga", 0.1567, 0.3429, 0.5643], ["Ga", 0.3403, 0.6735, 0.566], ["Ga", 0.3356, 0.1724, 0.5669], ["Ga", 0.5045, 0.5091, 0.5644], ["Ga", 0.6656, 0.8302, 0.5674], ["Ga", 0.4992, 0.0029, 0.565], ["Ga", 0.6719, 0.3347, 0.5587], ["Ga", 0.8386, 0.6573, 0.5691], ["Ga", 0.8454, 0.1743, 0.5672], ["N", 0.1701, 0.6699, 0.556], ["N", 0.3351, 0.0064, 0.5524], ["N", 0.1654, 0.1722, 0.5558], ["N", 0.3346, 0.5038, 0.5536], ["N", 0.503, 0.8386, 0.553], ["N", 0.5044, 0.3399, 0.5541], ["N", 0.6771, 0.6684, 0.5536], ["N", 0.8282, 0.9978, 0.5544], ["N", 0.6698, 0.1658, 0.5543], ["N", 0.8443, 0.4975, 0.5535], ["N", 0.0009, 0.8317, 0.5557], ["N", 0.9939, 0.3277, 0.5479], ["Ga", 0.1672, 0.6671, 0.5144], ["Ga", 0.3332, 0.0005, 0.5134], ["Ga", 0.1655, 0.167, 0.5148], ["Ga", 0.3327, 0.5003, 0.5135], ["Ga", 0.501, 0.8339, 0.5136], ["Ga", 0.4985, 0.3338, 0.513], ["Ga", 0.6693, 0.6682, 0.514], ["Ga", 0.8327, 1.0, 0.5145], ["Ga", 0.6681, 0.1645, 0.5133], ["Ga", 0.8371, 0.5023, 0.5133], ["Ga", 0.9998, 0.8333, 0.5149], ["Ga", 0.9989, 0.3325, 0.5109], ["N", 0.0, 0.5, 0.5012], ["N", 0.1667, 0.8333, 0.5012], ["N", 0.0, 0.0, 0.5012], ["N", 0.1667, 0.3333, 0.5012], ["N", 0.3333, 0.6667, 0.5012], ["N", 0.3333, 0.1667, 0.5012], ["N", 0.5, 0.5, 0.5012], ["N", 0.6667, 0.8333, 0.5012], ["N", 0.5, 0.0, 0.5012], ["N", 0.6667, 0.3333, 0.5012], ["N", 0.8333, 0.6667, 0.5012], ["N", 0.8333, 0.1667, 0.5012], ["Ga", 0.0, 0.5, 0.4617], ["Ga", 0.1667, 0.8333, 0.4617], ["Ga", 0.0, 0.0, 0.4617], ["Ga", 0.1667, 0.3333, 0.4617], ["Ga", 0.3333, 0.6667, 0.4617], ["Ga", 0.3333, 0.1667, 0.4617], ["Ga", 0.5, 0.5, 0.4617], ["Ga", 0.6667, 0.8333, 0.4617], ["Ga", 0.5, 0.0, 0.4617], ["Ga", 0.6667, 0.3333, 0.4617], ["Ga", 0.8333, 0.6667, 0.4617], ["Ga", 0.8333, 0.1667, 0.4617], ["N", 0.1667, 0.6667, 0.4488], ["N", 0.3333, 1.0, 0.4488], ["N", 0.1667, 0.1667, 0.4488], ["N", 0.3333, 0.5, 0.4488], ["N", 0.5, 0.8333, 0.4488], ["N", 0.5, 0.3333, 0.4488], ["N", 0.6667, 0.6667, 0.4488], ["N", 0.8333, 1.0, 0.4488], ["N", 0.6667, 0.1667, 0.4488], ["N", 0.8333, 0.5, 0.4488], ["N", 0.0, 0.8333, 0.4488], ["N", 1.0, 0.3333, 0.4488], ["Ga", 0.1667, 0.6667, 0.4093], ["Ga", 0.3333, 1.0, 0.4093], ["Ga", 0.1667, 0.1667, 0.4093], ["Ga", 0.3333, 0.5, 0.4093], ["Ga", 0.5, 0.8333, 0.4093], ["Ga", 0.5, 0.3333, 0.4093], ["Ga", 0.6667, 0.6667, 0.4093], ["Ga", 0.8333, 1.0, 0.4093], ["Ga", 0.6667, 0.1667, 0.4093], ["Ga", 0.8333, 0.5, 0.4093], ["Ga", 0.0, 0.8333, 0.4093], ["Ga", 1.0, 0.3333, 0.4093], ["N", 0.0, 0.5, 0.3963], ["N", 0.1667, 0.8333, 0.3963], ["N", 0.0, 0.0, 0.3963], ["N", 0.1667, 0.3333, 0.3963], ["N", 0.3333, 0.6667, 0.3963], ["N", 0.3333, 0.1667, 0.3963], ["N", 0.5, 0.5, 0.3963], ["N", 0.6667, 0.8333, 0.3963], ["N", 0.5, 0.0, 0.3963], ["N", 0.6667, 0.3333, 0.3963], ["N", 0.8333, 0.6667, 0.3963], ["N", 0.8333, 0.1667, 0.3963], ["Ga", 0.0, 0.5, 0.3568], ["Ga", 0.1667, 0.8333, 0.3568], ["Ga", 0.0, 0.0, 0.3568], ["Ga", 0.1667, 0.3333, 0.3568], ["Ga", 0.3333, 0.6667, 0.3568], ["Ga", 0.3333, 0.1667, 0.3568], ["Ga", 0.5, 0.5, 0.3568], ["Ga", 0.6667, 0.8333, 0.3568], ["Ga", 0.5, 0.0, 0.3568], ["Ga", 0.6667, 0.3333, 0.3568], ["Ga", 0.8333, 0.6667, 0.3568], ["Ga", 0.8333, 0.1667, 0.3568], ["N", 0.1667, 0.6667, 0.3439], ["N", 0.3333, 1.0, 0.3439], ["N", 0.1667, 0.1667, 0.3439], ["N", 0.3333, 0.5, 0.3439], ["N", 0.5, 0.8333, 0.3439], ["N", 0.5, 0.3333, 0.3439], ["N", 0.6667, 0.6667, 0.3439], ["N", 0.8333, 1.0, 0.3439], ["N", 0.6667, 0.1667, 0.3439], ["N", 0.8333, 0.5, 0.3439], ["N", 0.0, 0.8333, 0.3439], ["N", 1.0, 0.3333, 0.3439], ["H", 0.3333, 1.0, 0.3233], ["H", 0.1667, 0.1667, 0.3233], ["H", 0.3333, 0.5, 0.3233], ["H", 0.5, 0.8333, 0.3233], ["H", 0.6667, 0.6667, 0.3233], ["H", 0.6667, 0.1667, 0.3233], ["H", 0.8333, 0.5, 0.3233], ["H", 0.0, 0.8333, 0.3233], ["H", 1.0, 0.3333, 0.3233], ["Ga", 0.9962, 0.498, 0.0147], ["Ga", 0.1398, 0.8101, 0.9997], ["Ga", 0.0015, 0.003, 0.999], ["Ga", 0.1674, 0.3284, 0.0011], ["Ga", 0.3272, 0.6637, 0.9976], ["Ga", 0.329, 0.1647, 0.0003], ["Ga", 0.4933, 0.4969, 0.9978], ["Ga", 0.678, 0.8375, 0.9971], ["Ga", 0.4938, 0.9935, 0.0064], ["Ga", 0.6515, 0.3277, 0.0016], ["Ga", 0.8278, 0.6645, 0.0077], ["Ga", 0.8288, 0.1712, 0.9981], ["N", 0.1667, 0.6649, 0.0149], ["N", 0.3203, 0.9879, 0.0093], ["N", 0.1653, 0.1643, 0.014], ["N", 0.3299, 0.5002, 0.0116], ["N", 0.5014, 0.8284, 0.0104], ["N", 0.4911, 0.3321, 0.014], ["N", 0.6595, 0.6638, 0.0122], ["N", 0.8352, 0.0069, 0.0114], ["N", 0.66, 0.165, 0.0127], ["N", 0.8239, 0.4932, 0.0128], ["N", 0.9923, 0.834, 0.0143], ["N", 0.9994, 0.3307, 0.0127], ["Ga", 0.1726, 0.6716, 0.0546], ["Ga", 0.3309, 0.9997, 0.0531], ["Ga", 0.1664, 0.166, 0.0532], ["Ga", 0.3333, 0.5001, 0.0521], ["Ga", 0.5009, 0.8307, 0.0526], ["Ga", 0.4978, 0.3338, 0.0531], ["Ga", 0.6627, 0.6663, 0.0531], ["Ga", 0.8337, 0.0003, 0.0518], ["Ga", 0.6679, 0.1675, 0.0534], ["Ga", 0.8284, 0.4986, 0.0555], ["Ga", 0.0009, 0.836, 0.0539], ["Ga", 0.0004, 0.3273, 0.0541], ["N", 0.0, 0.5, 0.0654], ["N", 0.1667, 0.8333, 0.0654], ["N", 0.0, 0.0, 0.0654], ["N", 0.1667, 0.3333, 0.0654], ["N", 0.3333, 0.6667, 0.0654], ["N", 0.3333, 0.1667, 0.0654], ["N", 0.5, 0.5, 0.0654], ["N", 0.6667, 0.8333, 0.0654], ["N", 0.5, 0.0, 0.0654], ["N", 0.6667, 0.3333, 0.0654], ["N", 0.8333, 0.6667, 0.0654], ["N", 0.8333, 0.1667, 0.0654], ["Ga", 0.0, 0.5, 0.1049], ["Ga", 0.1667, 0.8333, 0.1049], ["Ga", 0.0, 0.0, 0.1049], ["Ga", 0.1667, 0.3333, 0.1049], ["Ga", 0.3333, 0.6667, 0.1049], ["Ga", 0.3333, 0.1667, 0.1049], ["Ga", 0.5, 0.5, 0.1049], ["Ga", 0.6667, 0.8333, 0.1049], ["Ga", 0.5, 0.0, 0.1049], ["Ga", 0.6667, 0.3333, 0.1049], ["Ga", 0.8333, 0.6667, 0.1049], ["Ga", 0.8333, 0.1667, 0.1049], ["N", 0.1667, 0.6667, 0.1178], ["N", 0.3333, 1.0, 0.1178], ["N", 0.1667, 0.1667, 0.1178], ["N", 0.3333, 0.5, 0.1178], ["N", 0.5, 0.8333, 0.1178], ["N", 0.5, 0.3333, 0.1178], ["N", 0.6667, 0.6667, 0.1178], ["N", 0.8333, 1.0, 0.1178], ["N", 0.6667, 0.1667, 0.1178], ["N", 0.8333, 0.5, 0.1178], ["N", 0.0, 0.8333, 0.1178], ["N", 1.0, 0.3333, 0.1178], ["Ga", 0.1667, 0.6667, 0.1573], ["Ga", 0.3333, 1.0, 0.1573], ["Ga", 0.1667, 0.1667, 0.1573], ["Ga", 0.3333, 0.5, 0.1573], ["Ga", 0.5, 0.8333, 0.1573], ["Ga", 0.5, 0.3333, 0.1573], ["Ga", 0.6667, 0.6667, 0.1573], ["Ga", 0.8333, 1.0, 0.1573], ["Ga", 0.6667, 0.1667, 0.1573], ["Ga", 0.8333, 0.5, 0.1573], ["Ga", 0.0, 0.8333, 0.1573], ["Ga", 1.0, 0.3333, 0.1573], ["N", 0.0, 0.5, 0.1703], ["N", 0.1667, 0.8333, 0.1703], ["N", 0.0, 0.0, 0.1703], ["N", 0.1667, 0.3333, 0.1703], ["N", 0.3333, 0.6667, 0.1703], ["N", 0.3333, 0.1667, 0.1703], ["N", 0.5, 0.5, 0.1703], ["N", 0.6667, 0.8333, 0.1703], ["N", 0.5, 0.0, 0.1703], ["N", 0.6667, 0.3333, 0.1703], ["N", 0.8333, 0.6667, 0.1703], ["N", 0.8333, 0.1667, 0.1703], ["Ga", 0.0, 0.5, 0.2098], ["Ga", 0.1667, 0.8333, 0.2098], ["Ga", 0.0, 0.0, 0.2098], ["Ga", 0.1667, 0.3333, 0.2098], ["Ga", 0.3333, 0.6667, 0.2098], ["Ga", 0.3333, 0.1667, 0.2098], ["Ga", 0.5, 0.5, 0.2098], ["Ga", 0.6667, 0.8333, 0.2098], ["Ga", 0.5, 0.0, 0.2098], ["Ga", 0.6667, 0.3333, 0.2098], ["Ga", 0.8333, 0.6667, 0.2098], ["Ga", 0.8333, 0.1667, 0.2098], ["N", 0.1667, 0.6667, 0.2227], ["N", 0.3333, 1.0, 0.2227], ["N", 0.1667, 0.1667, 0.2227], ["N", 0.3333, 0.5, 0.2227], ["N", 0.5, 0.8333, 0.2227], ["N", 0.5, 0.3333, 0.2227], ["N", 0.6667, 0.6667, 0.2227], ["N", 0.8333, 1.0, 0.2227], ["N", 0.6667, 0.1667, 0.2227], ["N", 0.8333, 0.5, 0.2227], ["N", 0.0, 0.8333, 0.2227], ["N", 1.0, 0.3333, 0.2227], ["H", 0.3333, 1.0, 0.2433], ["H", 0.1667, 0.1667, 0.2433], ["H", 0.3333, 0.5, 0.2433], ["H", 0.5, 0.8333, 0.2433], ["H", 0.6667, 0.6667, 0.2433], ["H", 0.6667, 0.1667, 0.2433], ["H", 0.8333, 0.5, 0.2433], ["H", 0.0, 0.8333, 0.2433], ["H", 1.0, 0.3333, 0.2433], ["Sr", 0.9559, 0.4545, 0.6327], ["N", 0.5935, 0.7649, 0.6394], ["N", 0.3521, 0.2081, 0.8435], ["O", 0.8803, 0.1016, 0.7554], ["Sr", 0.8013, 0.0378, 0.6319], ["O", 0.271, 0.586, 0.7807], ["O", 0.0606, 0.7835, 0.6756], ["O", 0.3732, 0.784, 0.9029], ["O", 0.9414, 0.4495, 0.8071], ["O", 0.5977, 0.3166, 0.9643], ["Sr", 0.2217, 0.0444, 0.8823], ["P", 0.3562, 0.0353, 0.6143], ["N", 0.6731, 0.6786, 0.892], ["N", 0.6965, 0.373, 0.83], ["Sr", 0.5127, 0.7072, 0.9374], ["N", 0.9307, 0.4213, 0.8584], ["P", 0.6163, 0.6549, 0.812], ["O", 0.5204, 0.5583, 0.6029], ["Sr", 0.7453, 0.9947, 0.7147], ["O", 0.4306, 0.0371, 0.9021], ["O", 0.5043, 0.5229, 0.664], ["O", 0.5262, 0.8395, 0.7385], ["O", 0.0135, 0.2473, 0.8772], ["P", 0.5429, 0.7108, 0.6089], ["O", 0.0386, 0.7134, 0.775], ["P", 0.1717, 0.1622, 0.951], ["O", 0.8401, 0.6043, 0.6048], ["O", 0.3028, 0.8994, 0.6965], ["O", 0.4264, 0.2012, 0.7374], ["O", 0.5993, 0.9718, 0.9212], ["Sr", 0.577, 0.6396, 0.7358], ["O", 0.7746, 0.1671, 0.6748], ["P", 0.5911, 0.2968, 0.7348], ["O", 0.5226, 0.5434, 0.8329], ["Sr", 0.2552, 0.8723, 0.9403], ["Sr", 0.124, 0.3952, 0.6917], ["O", 0.772, 0.7013, 0.8166], ["O", 0.3954, 0.6973, 0.6039], ["N", 0.2523, 0.4539, 0.7364], ["Sr", 0.5045, 0.0258, 0.7602], ["O", 0.218, 0.8919, 0.6048], ["N", 0.1485, 0.5582, 0.6599], ["N", 0.0943, 0.7905, 0.7274], ["Sr", 0.9005, 0.769, 0.9389], ["O", 0.5767, 0.5824, 0.7841], ["O", 0.7579, 0.6726, 0.6576], ["Sr", 0.1829, 0.9992, 0.8133], ["N", 0.9976, 0.4235, 0.9103], ["O", 0.6023, 0.7862, 0.8143], ["N", 0.6262, 0.2062, 0.7109], ["Sr", 0.9825, 0.8183, 0.6317], ["O", 0.1666, 0.1684, 0.9198], ["P", 0.2563, 0.453, 0.768], ["O", 0.0553, 0.7235, 0.9665], ["O", 0.6194, 0.4369, 0.7217], ["Sr", 0.6763, 0.2326, 0.9277], ["O", 0.3762, 0.9583, 0.7998], ["Sr", 0.898, 0.3116, 0.7643], ["Sr", 0.1567, 0.2237, 0.6213], ["P", 0.1513, 0.873, 0.6993], ["O", 0.0726, 0.9493, 0.7662], ["O", 0.5485, 0.9502, 0.8699], ["Sr", 0.7987, 0.5428, 0.7857], ["O", 0.155, 0.2924, 0.9613], ["Sr", 0.216, 0.4003, 0.9072], ["Sr", 0.4692, 0.3273, 0.7987], ["Sr", 0.1436, 0.1627, 0.7431], ["O", 0.6395, 0.7572, 0.6899], ["O", 0.7349, 0.3705, 0.6682], ["N", 0.3571, 0.1741, 0.605], ["N", 0.0671, 0.3846, 0.5965], ["P", 0.0846, 0.0952, 0.6817], ["O", 0.9876, 0.0159, 0.658], ["P", 0.8344, 0.361, 0.8307], ["Sr", 0.9122, 0.7722, 0.8577], ["Sr", 0.8098, 0.037, 0.8573], ["O", 0.0741, 0.8168, 0.9062], ["O", 0.7967, 0.2033, 0.8252], ["O", 0.4816, 0.0188, 0.6028], ["Sr", 0.0422, 0.4844, 0.9564], ["Sr", 0.3351, 0.7778, 0.6518], ["P", 0.6208, 0.6759, 0.6637], ["O", 0.8922, 0.3801, 0.7064], ["P", 0.0045, 0.7981, 0.7534], ["O", 0.9782, 0.9996, 0.8339], ["P", 0.4906, 0.9382, 0.8987], ["N", 0.7299, 0.8069, 0.8875], ["O", 0.8316, 0.2198, 0.9623], ["Sr", 0.127, 0.6499, 0.8805], ["N", 0.0462, 0.0162, 0.9611], ["Sr", 0.284, 0.7129, 0.7327], ["O", 0.3612, 0.0244, 0.6449], ["O", 0.0047, 0.1363, 0.7017], ["P", 0.7576, 0.28, 0.6902], ["P", 0.9313, 0.3297, 0.8841], ["O", 0.1356, 0.8147, 0.8458], ["O", 0.2624, 0.5229, 0.8663], ["Sr", 0.187, 0.7043, 0.8096], ["Sr", 0.4797, 0.7043, 0.8602], ["O", 0.5024, 0.3294, 0.9195], ["Sr", 0.8565, 0.0597, 0.9346], ["N", 0.8437, 0.7352, 0.7471], ["N", 0.2364, 0.3286, 0.7857], ["N", 0.4886, 0.482, 0.9589], ["Sr", 0.6262, 0.448, 0.6308], ["N", 0.9326, 0.2512, 0.6027], ["O", 0.2991, 0.6644, 0.9606], ["N", 0.1541, 0.0216, 0.6988], ["O", 0.209, 0.2329, 0.6702], ["N", 0.3305, 0.1912, 0.9602], ["Sr", 0.5587, 0.4046, 0.8678], ["Sr", 0.8499, 0.933, 0.7879], ["Sr", 0.5264, 0.1016, 0.8357], ["Sr", 0.8536, 0.6024, 0.7013], ["O", 0.9723, 0.9932, 0.6045], ["O", 0.7214, 0.8424, 0.9607], ["Sr", 0.1773, 0.313, 0.8371], ["P", 0.4807, 0.341, 0.95], ["O", 0.7802, 0.2026, 0.8885], ["Sr", 0.408, 0.1707, 0.6855], ["N", 0.665, 0.3041, 0.7626]]}, "structure_after_r2scan": {"lattice_angstrom": [[9.567, 5.524, 0.0], [-9.567, 5.524, 0.0], [0.0, 0.0, 49.517]], "sites_fractional": [["Ga", 0.01, 0.4902, 0.5665], ["Ga", 0.175, 0.8413, 0.5666], ["Ga", 0.0005, 0.0028, 0.5694], ["Ga", 0.1592, 0.3458, 0.5643], ["Ga", 0.3433, 0.6737, 0.5663], ["Ga", 0.3404, 0.1728, 0.5673], ["Ga", 0.5071, 0.5039, 0.564], ["Ga", 0.6682, 0.829, 0.5669], ["Ga", 0.5041, 0.0055, 0.5646], ["Ga", 0.6777, 0.334, 0.5711], ["Ga", 0.8435, 0.659, 0.5689], ["Ga", 0.8464, 0.1781, 0.5686], ["N", 0.174, 0.6706, 0.5558], ["N", 0.337, 0.0051, 0.5524], ["N", 0.1689, 0.1745, 0.5559], ["N", 0.3379, 0.5054, 0.5536], ["N", 0.5054, 0.8381, 0.5531], ["N", 0.5054, 0.337, 0.554], ["N", 0.6782, 0.6678, 0.5534], ["N", 0.833, 0.9998, 0.5554], ["N", 0.6734, 0.1675, 0.5543], ["N", 0.8455, 0.4983, 0.5538], ["N", 0.005, 0.8366, 0.5556], ["N", 0.9956, 0.3287, 0.5485], ["Ga", 0.1668, 0.6668, 0.5147], ["Ga", 0.3338, 0.0009, 0.5137], ["Ga", 0.1667, 0.1673, 0.5153], ["Ga", 0.3337, 0.5003, 0.5138], ["Ga", 0.5013, 0.8346, 0.5139], ["Ga", 0.5015, 0.3332, 0.5146], ["Ga", 0.6696, 0.6677, 0.5142], ["Ga", 0.8333, 0.001, 0.5153], ["Ga", 0.669, 0.1682, 0.5149], ["Ga", 0.8342, 0.499, 0.5149], ["Ga", 0.9997, 0.8334, 0.5153], ["Ga", 0.9983, 0.3324, 0.5116], ["N", 0.0, 0.5, 0.5012], ["N", 0.1667, 0.8333, 0.5012], ["N", 0.0, 0.0, 0.5012], ["N", 0.1667, 0.3333, 0.5012], ["N", 0.3333, 0.6667, 0.5012], ["N", 0.3333, 0.1667, 0.5012], ["N", 0.5, 0.5, 0.5012], ["N", 0.6667, 0.8333, 0.5012], ["N", 0.5, 0.0, 0.5012], ["N", 0.6667, 0.3333, 0.5012], ["N", 0.8333, 0.6667, 0.5012], ["N", 0.8333, 0.1667, 0.5012], ["Ga", 0.0, 0.5, 0.4617], ["Ga", 0.1667, 0.8333, 0.4617], ["Ga", 0.0, 0.0, 0.4617], ["Ga", 0.1667, 0.3333, 0.4617], ["Ga", 0.3333, 0.6667, 0.4617], ["Ga", 0.3333, 0.1667, 0.4617], ["Ga", 0.5, 0.5, 0.4617], ["Ga", 0.6667, 0.8333, 0.4617], ["Ga", 0.5, 0.0, 0.4617], ["Ga", 0.6667, 0.3333, 0.4617], ["Ga", 0.8333, 0.6667, 0.4617], ["Ga", 0.8333, 0.1667, 0.4617], ["N", 0.1667, 0.6667, 0.4488], ["N", 0.3333, 1.0, 0.4488], ["N", 0.1667, 0.1667, 0.4488], ["N", 0.3333, 0.5, 0.4488], ["N", 0.5, 0.8333, 0.4488], ["N", 0.5, 0.3333, 0.4488], ["N", 0.6667, 0.6667, 0.4488], ["N", 0.8333, 1.0, 0.4488], ["N", 0.6667, 0.1667, 0.4488], ["N", 0.8333, 0.5, 0.4488], ["N", 0.0, 0.8333, 0.4488], ["N", 1.0, 0.3333, 0.4488], ["Ga", 0.1667, 0.6667, 0.4093], ["Ga", 0.3333, 1.0, 0.4093], ["Ga", 0.1667, 0.1667, 0.4093], ["Ga", 0.3333, 0.5, 0.4093], ["Ga", 0.5, 0.8333, 0.4093], ["Ga", 0.5, 0.3333, 0.4093], ["Ga", 0.6667, 0.6667, 0.4093], ["Ga", 0.8333, 1.0, 0.4093], ["Ga", 0.6667, 0.1667, 0.4093], ["Ga", 0.8333, 0.5, 0.4093], ["Ga", 0.0, 0.8333, 0.4093], ["Ga", 1.0, 0.3333, 0.4093], ["N", 0.0, 0.5, 0.3963], ["N", 0.1667, 0.8333, 0.3963], ["N", 0.0, 0.0, 0.3963], ["N", 0.1667, 0.3333, 0.3963], ["N", 0.3333, 0.6667, 0.3963], ["N", 0.3333, 0.1667, 0.3963], ["N", 0.5, 0.5, 0.3963], ["N", 0.6667, 0.8333, 0.3963], ["N", 0.5, 0.0, 0.3963], ["N", 0.6667, 0.3333, 0.3963], ["N", 0.8333, 0.6667, 0.3963], ["N", 0.8333, 0.1667, 0.3963], ["Ga", 0.0, 0.5, 0.3568], ["Ga", 0.1667, 0.8333, 0.3568], ["Ga", 0.0, 0.0, 0.3568], ["Ga", 0.1667, 0.3333, 0.3568], ["Ga", 0.3333, 0.6667, 0.3568], ["Ga", 0.3333, 0.1667, 0.3568], ["Ga", 0.5, 0.5, 0.3568], ["Ga", 0.6667, 0.8333, 0.3568], ["Ga", 0.5, 0.0, 0.3568], ["Ga", 0.6667, 0.3333, 0.3568], ["Ga", 0.8333, 0.6667, 0.3568], ["Ga", 0.8333, 0.1667, 0.3568], ["N", 0.1667, 0.6667, 0.3439], ["N", 0.3333, 1.0, 0.3439], ["N", 0.1667, 0.1667, 0.3439], ["N", 0.3333, 0.5, 0.3439], ["N", 0.5, 0.8333, 0.3439], ["N", 0.5, 0.3333, 0.3439], ["N", 0.6667, 0.6667, 0.3439], ["N", 0.8333, 1.0, 0.3439], ["N", 0.6667, 0.1667, 0.3439], ["N", 0.8333, 0.5, 0.3439], ["N", 0.0, 0.8333, 0.3439], ["N", 1.0, 0.3333, 0.3439], ["H", 0.3333, 1.0, 0.3233], ["H", 0.1667, 0.1667, 0.3233], ["H", 0.3333, 0.5, 0.3233], ["H", 0.5, 0.8333, 0.3233], ["H", 0.6667, 0.6667, 0.3233], ["H", 0.6667, 0.1667, 0.3233], ["H", 0.8333, 0.5, 0.3233], ["H", 0.0, 0.8333, 0.3233], ["H", 1.0, 0.3333, 0.3233], ["Ga", 0.9982, 0.5027, 0.0125], ["Ga", 0.1466, 0.8186, 0.9997], ["Ga", 0.0025, 0.0028, 0.9991], ["Ga", 0.1695, 0.3295, 0.001], ["Ga", 0.3316, 0.6668, 0.9983], ["Ga", 0.3308, 0.1626, 0.0006], ["Ga", 0.4964, 0.4981, 0.9984], ["Ga", 0.6763, 0.839, 0.9981], ["Ga", 0.4944, 0.9945, 0.9915], ["Ga", 0.6539, 0.3268, 0.0015], ["Ga", 0.8297, 0.6667, 0.001], ["Ga", 0.8269, 0.1721, 0.9985], ["N", 0.1687, 0.6674, 0.015], ["N", 0.3213, 0.9899, 0.0109], ["N", 0.167, 0.1664, 0.0141], ["N", 0.331, 0.4995, 0.0121], ["N", 0.5023, 0.8312, 0.0108], ["N", 0.4933, 0.3322, 0.0141], ["N", 0.6618, 0.6646, 0.0126], ["N", 0.8378, 0.0094, 0.012], ["N", 0.6601, 0.1648, 0.0125], ["N", 0.8257, 0.496, 0.0131], ["N", 0.9916, 0.8334, 0.0139], ["N", 0.0021, 0.3343, 0.0127], ["Ga", 0.1722, 0.6715, 0.054], ["Ga", 0.3332, 0.9987, 0.0508], ["Ga", 0.1671, 0.1658, 0.0528], ["Ga", 0.3339, 0.501, 0.0518], ["Ga", 0.5013, 0.8345, 0.0505], ["Ga", 0.498, 0.3332, 0.0528], ["Ga", 0.6648, 0.6668, 0.052], ["Ga", 0.8337, 0.0006, 0.0515], ["Ga", 0.6644, 0.1645, 0.0515], ["Ga", 0.828, 0.4993, 0.0539], ["Ga", 0.9998, 0.8345, 0.0528], ["Ga", 1.0, 0.3285, 0.0533], ["N", 0.0, 0.5, 0.0654], ["N", 0.1667, 0.8333, 0.0654], ["N", 0.0, 0.0, 0.0654], ["N", 0.1667, 0.3333, 0.0654], ["N", 0.3333, 0.6667, 0.0654], ["N", 0.3333, 0.1667, 0.0654], ["N", 0.5, 0.5, 0.0654], ["N", 0.6667, 0.8333, 0.0654], ["N", 0.5, 0.0, 0.0654], ["N", 0.6667, 0.3333, 0.0654], ["N", 0.8333, 0.6667, 0.0654], ["N", 0.8333, 0.1667, 0.0654], ["Ga", 0.0, 0.5, 0.1049], ["Ga", 0.1667, 0.8333, 0.1049], ["Ga", 0.0, 0.0, 0.1049], ["Ga", 0.1667, 0.3333, 0.1049], ["Ga", 0.3333, 0.6667, 0.1049], ["Ga", 0.3333, 0.1667, 0.1049], ["Ga", 0.5, 0.5, 0.1049], ["Ga", 0.6667, 0.8333, 0.1049], ["Ga", 0.5, 0.0, 0.1049], ["Ga", 0.6667, 0.3333, 0.1049], ["Ga", 0.8333, 0.6667, 0.1049], ["Ga", 0.8333, 0.1667, 0.1049], ["N", 0.1667, 0.6667, 0.1178], ["N", 0.3333, 1.0, 0.1178], ["N", 0.1667, 0.1667, 0.1178], ["N", 0.3333, 0.5, 0.1178], ["N", 0.5, 0.8333, 0.1178], ["N", 0.5, 0.3333, 0.1178], ["N", 0.6667, 0.6667, 0.1178], ["N", 0.8333, 1.0, 0.1178], ["N", 0.6667, 0.1667, 0.1178], ["N", 0.8333, 0.5, 0.1178], ["N", 0.0, 0.8333, 0.1178], ["N", 1.0, 0.3333, 0.1178], ["Ga", 0.1667, 0.6667, 0.1573], ["Ga", 0.3333, 1.0, 0.1573], ["Ga", 0.1667, 0.1667, 0.1573], ["Ga", 0.3333, 0.5, 0.1573], ["Ga", 0.5, 0.8333, 0.1573], ["Ga", 0.5, 0.3333, 0.1573], ["Ga", 0.6667, 0.6667, 0.1573], ["Ga", 0.8333, 1.0, 0.1573], ["Ga", 0.6667, 0.1667, 0.1573], ["Ga", 0.8333, 0.5, 0.1573], ["Ga", 0.0, 0.8333, 0.1573], ["Ga", 1.0, 0.3333, 0.1573], ["N", 0.0, 0.5, 0.1703], ["N", 0.1667, 0.8333, 0.1703], ["N", 0.0, 0.0, 0.1703], ["N", 0.1667, 0.3333, 0.1703], ["N", 0.3333, 0.6667, 0.1703], ["N", 0.3333, 0.1667, 0.1703], ["N", 0.5, 0.5, 0.1703], ["N", 0.6667, 0.8333, 0.1703], ["N", 0.5, 0.0, 0.1703], ["N", 0.6667, 0.3333, 0.1703], ["N", 0.8333, 0.6667, 0.1703], ["N", 0.8333, 0.1667, 0.1703], ["Ga", 0.0, 0.5, 0.2098], ["Ga", 0.1667, 0.8333, 0.2098], ["Ga", 0.0, 0.0, 0.2098], ["Ga", 0.1667, 0.3333, 0.2098], ["Ga", 0.3333, 0.6667, 0.2098], ["Ga", 0.3333, 0.1667, 0.2098], ["Ga", 0.5, 0.5, 0.2098], ["Ga", 0.6667, 0.8333, 0.2098], ["Ga", 0.5, 0.0, 0.2098], ["Ga", 0.6667, 0.3333, 0.2098], ["Ga", 0.8333, 0.6667, 0.2098], ["Ga", 0.8333, 0.1667, 0.2098], ["N", 0.1667, 0.6667, 0.2227], ["N", 0.3333, 1.0, 0.2227], ["N", 0.1667, 0.1667, 0.2227], ["N", 0.3333, 0.5, 0.2227], ["N", 0.5, 0.8333, 0.2227], ["N", 0.5, 0.3333, 0.2227], ["N", 0.6667, 0.6667, 0.2227], ["N", 0.8333, 1.0, 0.2227], ["N", 0.6667, 0.1667, 0.2227], ["N", 0.8333, 0.5, 0.2227], ["N", 0.0, 0.8333, 0.2227], ["N", 1.0, 0.3333, 0.2227], ["H", 0.3333, 1.0, 0.2433], ["H", 0.1667, 0.1667, 0.2433], ["H", 0.3333, 0.5, 0.2433], ["H", 0.5, 0.8333, 0.2433], ["H", 0.6667, 0.6667, 0.2433], ["H", 0.6667, 0.1667, 0.2433], ["H", 0.8333, 0.5, 0.2433], ["H", 0.0, 0.8333, 0.2433], ["H", 1.0, 0.3333, 0.2433], ["Sr", 0.9946, 0.4839, 0.6363], ["N", 0.6001, 0.7554, 0.6388], ["N", 0.3516, 0.1929, 0.8455], ["O", 0.7868, 0.0593, 0.7591], ["Sr", 0.812, 0.0446, 0.6315], ["O", 0.2107, 0.5203, 0.7804], ["O", 0.0593, 0.7682, 0.6752], ["O", 0.3879, 0.7689, 0.9015], ["O", 0.9348, 0.4321, 0.8091], ["O", 0.6083, 0.3289, 0.9641], ["Sr", 0.2328, 0.0433, 0.8851], ["P", 0.3538, 0.0239, 0.6141], ["N", 0.6902, 0.6881, 0.8987], ["N", 0.6884, 0.3589, 0.8295], ["Sr", 0.5211, 0.7056, 0.9395], ["N", 0.9113, 0.4141, 0.8615], ["P", 0.5895, 0.6195, 0.8094], ["O", 0.523, 0.5505, 0.6026], ["Sr", 0.7482, 0.9667, 0.7131], ["O", 0.4427, 0.0202, 0.9008], ["O", 0.5069, 0.5042, 0.661], ["O", 0.5089, 0.8042, 0.7358], ["O", 0.0301, 0.2601, 0.8739], ["P", 0.5476, 0.7035, 0.6083], ["O", 0.0425, 0.7215, 0.7757], ["P", 0.1768, 0.1655, 0.9516], ["O", 0.8573, 0.6293, 0.6051], ["O", 0.3061, 0.8897, 0.6957], ["O", 0.438, 0.1856, 0.7377], ["O", 0.6165, 0.9542, 0.9179], ["Sr", 0.5599, 0.6096, 0.7341], ["O", 0.8031, 0.1662, 0.6775], ["P", 0.6006, 0.2879, 0.7332], ["O", 0.4969, 0.51, 0.8307], ["Sr", 0.2649, 0.8397, 0.9392], ["Sr", 0.1164, 0.3702, 0.6944], ["O", 0.7448, 0.6784, 0.8173], ["O", 0.399, 0.6901, 0.6042], ["N", 0.2765, 0.4369, 0.7361], ["Sr", 0.5395, 0.0104, 0.758], ["O", 0.2151, 0.8808, 0.6049], ["N", 0.1783, 0.568, 0.6688], ["N", 0.0964, 0.7858, 0.7269], ["Sr", 0.9125, 0.7738, 0.9359], ["O", 0.5647, 0.5436, 0.7821], ["O", 0.7622, 0.6631, 0.6583], ["Sr", 0.1793, 0.0006, 0.8121], ["N", 0.035, 0.4392, 0.9087], ["O", 0.5633, 0.7434, 0.8094], ["N", 0.6336, 0.1952, 0.7098], ["Sr", 0.9886, 0.8291, 0.6326], ["O", 0.17, 0.1704, 0.9204], ["P", 0.2486, 0.4179, 0.7673], ["O", 0.0634, 0.7257, 0.9671], ["O", 0.6127, 0.4176, 0.7183], ["Sr", 0.6468, 0.1916, 0.9315], ["O", 0.3913, 0.9832, 0.7967], ["Sr", 0.8966, 0.2967, 0.7651], ["Sr", 0.1831, 0.2501, 0.6211], ["P", 0.1544, 0.8621, 0.698], ["O", 0.0654, 0.9486, 0.7642], ["O", 0.5596, 0.9372, 0.8677], ["Sr", 0.8062, 0.5391, 0.7863], ["O", 0.1581, 0.295, 0.9617], ["Sr", 0.2375, 0.4058, 0.9049], ["Sr", 0.4778, 0.2895, 0.7951], ["Sr", 0.2083, 0.1576, 0.7403], ["O", 0.6261, 0.73, 0.6895], ["O", 0.7638, 0.3701, 0.6692], ["N", 0.3505, 0.1614, 0.6058], ["N", 0.0722, 0.3921, 0.5977], ["P", 0.0726, 0.0759, 0.6841], ["O", 0.9525, 0.9878, 0.6648], ["P", 0.8275, 0.349, 0.8323], ["Sr", 0.9215, 0.7594, 0.854], ["Sr", 0.8308, 0.041, 0.8587], ["O", 0.0893, 0.8071, 0.904], ["O", 0.7899, 0.191, 0.8294], ["O", 0.478, 0.0066, 0.6025], ["Sr", 0.0425, 0.4702, 0.9549], ["Sr", 0.3605, 0.7776, 0.6516], ["P", 0.6205, 0.6583, 0.6626], ["O", 0.8999, 0.372, 0.7105], ["P", 0.0044, 0.7952, 0.7524], ["O", 0.962, 0.968, 0.8318], ["P", 0.5037, 0.9225, 0.8966], ["N", 0.7564, 0.8076, 0.8888], ["O", 0.8385, 0.2221, 0.9626], ["Sr", 0.1442, 0.647, 0.8758], ["N", 0.0512, 0.0207, 0.9618], ["Sr", 0.2759, 0.6841, 0.7223], ["O", 0.3628, 0.0108, 0.6447], ["O", 0.0138, 0.1151, 0.7089], ["P", 0.775, 0.2752, 0.6916], ["P", 0.9455, 0.3332, 0.8853], ["O", 0.1443, 0.8031, 0.8404], ["O", 0.2843, 0.5324, 0.8643], ["Sr", 0.225, 0.7261, 0.8029], ["Sr", 0.513, 0.6976, 0.861], ["O", 0.5009, 0.3277, 0.92], ["Sr", 0.8657, 0.0628, 0.9349], ["N", 0.8409, 0.7251, 0.7471], ["N", 0.239, 0.2949, 0.7844], ["N", 0.4919, 0.4848, 0.9598], ["Sr", 0.6493, 0.4476, 0.6281], ["N", 0.946, 0.2636, 0.6051], ["O", 0.299, 0.6506, 0.9614], ["N", 0.1668, 0.0142, 0.6956], ["O", 0.1818, 0.2139, 0.6698], ["N", 0.3354, 0.198, 0.9612], ["Sr", 0.5567, 0.3874, 0.8664], ["Sr", 0.833, 0.909, 0.786], ["Sr", 0.5218, 0.0874, 0.8362], ["Sr", 0.8531, 0.5945, 0.7014], ["O", 0.9899, 0.0118, 0.6063], ["O", 0.7287, 0.8465, 0.9624], ["Sr", 0.2137, 0.3358, 0.8351], ["P", 0.4854, 0.3456, 0.9505], ["O", 0.8082, 0.2019, 0.8959], ["Sr", 0.4202, 0.1657, 0.6825], ["N", 0.6802, 0.3119, 0.7608]]}, "definitions": "The barrier for holes is the channel's valence edge less the insulator's, and that for electrons is the insulator's conduction edge less the channel's. By our own rule, the glass's valence edge passes over one filled level for every 20 anions, which in oxides usually puts it 0.2 to 0.7 eV under the highest, and with nitrogen can put it further. Its conduction edge passes over up to as many empty levels that are spread over fewer than ten atoms.", "notes_on_the_results": {"why_null": "Most of this design's stacks have no gap, so charge can cross their interfaces and pin the line-up. The mean barriers are left null, as are those of each stack with no gap."}, "run_times": ["r²SCAN and HSE06 on the channel's crystal (4 atoms): 11 s on 16 vCPUs (Intel Xeon).", "melt, quench and vibrations of the glass with PET-MAD, 6 runs (106 atoms): 1,829 to 1,896 s each on 4 vCPUs (AMD EPYC).", "r²SCAN relaxation of the glass in the DFT code, 6 runs (106 atoms): 182 to 665 s each on 16 vCPUs (AMD EPYC, Intel Xeon).", "levels of the glass in the DFT code, once with HSE06 and twice with dielectric-dependent PBE0, 6 runs (106 atoms): 211 to 409 s each on 16 vCPUs (AMD EPYC, Intel Xeon).", "melt and quench of the insulator on the channel with PET-MAD, 10 runs (289 atoms): 695 to 4,413 s each on 16 vCPUs (AMD EPYC, Intel Xeon).", "r²SCAN relaxation of the stack in the DFT code, 10 runs (379 atoms): 596 to 2,783 s each on 16 vCPUs (AMD EPYC, Intel Xeon)."]}